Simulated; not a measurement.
{"series": "Films of PdCu (space group Pm-3m) with diffuse faces", "what_changes": "the face and the current's direction", "about": "These values are gathered from the members' own records, and the series may have further members that aren't given here. A pair of members is compared in the methods that have both. The methods disagree on it if two put it in opposite orders, each by more than any stated margin, and it's otherwise too close to tell if one is within that margin. Signs are counted likewise. A percentage is null where the mean size is within the margin. Agreement between methods doesn't show that they're right.", "quantities": [{"quantity": "the resistivity at 10 nm and 295 K, in µΩ cm", "methods_and_checks": ["Plane-wave PAW DFT, on perfect crystals, each at its functional's own 0 K lattice. Each film or square line is a flawless single crystal at 295 K, with the bulk's bands, and with walls that are assumed to scatter every electron diffusely. Grain boundaries, liners, surface states and confinement are left out, so the narrowest widths only show that model's limit. It's solved in the relaxation-time approximation, in which each state takes the transport time of the nearest patch of the Fermi surface in the bulk's full Boltzmann solution for scattering by phonons. A mean is over 192 evenly spread orientations, as for long grains in series. This model passed its lab check on elemental metals' films. With diffuse faces the main method differed from 16 measured rises in resistivity of thin single-crystal films, of 6 elemental metals and nearly all from one laboratory, by 39% on average (12 too low), where our limit for passing is 50%, and gave about half of the one magnet's. It differed from 12 less certain values by a factor of 1.5 on average. An earlier study of this model missed a stricter limit on more films. Lines are unchecked. No compound has a firm check. The indices count a conventional cell whose a, b and c are 2.98, 2.98 and 2.98 Å."], "members": [{"member": "(001), with the current along [100]", "r²SCAN": 12.4, "PBEsol": 12.0, "RPBE": 13.5, "r²SCAN with spin–orbit coupling": 12.9}, {"member": "(001), with the current at right angles to [100]", "r²SCAN": 12.4, "PBEsol": 12.0, "RPBE": 13.5, "r²SCAN with spin–orbit coupling": 12.9}, {"member": "(110), with the current along [001]", "r²SCAN": 7.98, "PBEsol": 8.45, "RPBE": 9.01, "r²SCAN with spin–orbit coupling": 8.26}, {"member": "(110), with the current at right angles to [001]", "r²SCAN": 5.73, "PBEsol": 6.2, "RPBE": 6.48, "r²SCAN with spin–orbit coupling": 5.88}, {"member": "(111), with the current along [10-1]", "r²SCAN": 8.87, "PBEsol": 9.14, "RPBE": 9.84, "r²SCAN with spin–orbit coupling": 9.19}, {"member": "(111), with the current at right angles to [10-1]", "r²SCAN": 8.87, "PBEsol": 9.14, "RPBE": 9.84, "r²SCAN with spin–orbit coupling": 9.19}], "agreement": {"margin": 0.09, "all methods": {"on_each_member's_sign": {"agree": 6, "disagree": 0}, "on_each_pair's_order": {"agree": 13, "disagree": 0, "too_close_to_tell": 2}}, "PBEsol against r²SCAN": {"on_each_member's_sign": {"agree": 6, "disagree": 0}, "on_each_pair's_order": {"agree": 13, "disagree": 0, "too_close_to_tell": 2}, "mean_difference": 0.113, "mean_absolute_difference_as_percent_of_the_mean_size": 4.1, "mean_absolute_difference_in_changes_between_members_as_percent_of_their_mean_size": 14.9}, "RPBE against r²SCAN": {"on_each_member's_sign": {"agree": 6, "disagree": 0}, "on_each_pair's_order": {"agree": 13, "disagree": 0, "too_close_to_tell": 2}, "mean_difference": 0.987, "mean_absolute_difference_as_percent_of_the_mean_size": 10.5, "mean_absolute_difference_in_changes_between_members_as_percent_of_their_mean_size": 4.7}, "r²SCAN with spin–orbit coupling against r²SCAN": {"on_each_member's_sign": {"agree": 6, "disagree": 0}, "on_each_pair's_order": {"agree": 13, "disagree": 0, "too_close_to_tell": 2}, "mean_difference": 0.345, "mean_absolute_difference_as_percent_of_the_mean_size": 3.7, "mean_absolute_difference_in_changes_between_members_as_percent_of_their_mean_size": 5.2}}}]}